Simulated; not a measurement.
{"formula": "Eu2(CN2)Br2", "space_group": "C2/m", "property": "magnetocrystalline anisotropy and orbital moments", "method": {"name": "r²SCAN with spin–orbit coupling, in the projected form, by second variation, and then self-consistently", "program": "dft", "known_error": "On insulators of Gd and Eu in our tests, the results that passed our checks missed the measured anisotropy by up to 0.4 meV for each such atom. r²SCAN has no unique form for spins that can tilt. On 60 random magnets with small cells, in the DFT code but with older PAW data and coarser k-meshes, the spin–orbit part in its multicollinear form, which we trust less, differed from the projected form's by a median of 21%, and had the other sign for 6."}, "notes": ["A half-filled f shell has next to no orbital moment, so its own anisotropy is small. In our tests on gadolinium and on compounds of it and of europium, the results that passed our checks missed the measured anisotropy by up to 0.4 meV for each such atom in insulators, in r²SCAN, and by up to 1.8 in metals, in PBEsol. Semilocal functionals put europium's filled f levels too high, so where they come near the Fermi level the miss can be larger. In our tests on its compounds they mostly came so near that no result passed them.", "The anisotropy is for 0 K, and includes the dipolar energy. We haven't tested the orbital moments against measurements.", "The remaining notes are on the crystal's structure and ground state.", "r²SCAN can make the volume of a compound of divalent Eu 5% too small.", "r²SCAN puts europium's filled 4f states too high, so the real gap may be much wider than r²SCAN's.", "r²SCAN can choose the wrong magnetic order, or give one to a crystal that really has none."], "caution": "Some of these results are doubtful; see the notes after them.", "structure": {"cell": {"a": 9.911, "b": 4.274, "c": 7.445, "beta": 97.5}, "sites": [["Eu", "4i", 0.319, 0, 0.215], ["C", "2a", 0, 0, 0], ["N", "4i", 0.1146, 0, 0.9528], ["Br", "4i", 0.3718, 0, 0.6508]], "relaxed_in": "r²SCAN", "starting_structure": "a calculated one, made by putting other elements into a structure from the Materials Project or the Crystallography Open Database and relaxing it with the learned potential PET-OMat"}, "values": {"anisotropy_constant_MJ_per_m3": 0.041, "anisotropy_energy_meV_per_magnetic_atom": 0.02, "easy_axis": "[403]", "hard_axis": "[−0.36 0 1]", "direction_is_clear_of_the_known_error": false, "spin_magnetisation_T": 1.04, "orbital_moments_μB": {"spins along [403]": {"Eu": -0.01}, "spins along b": {"Eu": -0.01}}}, "ground_state": {"method": "r²SCAN", "program": "dft", "energy_above_hull_meV_per_atom": 0, "magnetic_order": "ferromagnetic"}, "notes_on_the_results": {"notes": ["Spin–orbit coupling is added to the collinear state by second variation, and then self-consistently. In r²SCAN the spin moments within atomic spheres are Eu 6.79 μB. Without spin–orbit coupling, and on a rough k-mesh, the gap is about 1.2 eV. With the coupling, the narrowest in the self-consistent runs is 0.93 eV.", "The easiest direction comes out as [403]. Spins along b cost 0.0202 meV per magnetic atom more, and along [−0.36 0 1], the hardest, 0.0784. The barrier between the first two is K = 0.041 MJ/m³, to within about 0.001 from the k-points and their smearing. K is less than semilocal functionals can miss by for half-filled f shells, so which direction is easier isn't settled.", "In meV per magnetic atom, the energy along b less that along [403] is made of +0.057 from spin–orbit coupling in second variation, −0.001 from making it self-consistent and −0.036 from the dipolar fields between the atoms (without a sample's shape). Half the change in each element's spin–orbit energy is Eu +0.060, C +0.001, N +0.001, Br −0.003. That splits what two elements cause together equally between them, and would add up to the first part if second order were exact.", "Orbital moments are means over a site's atoms, projected on orthogonalised (Löwdin) atomic orbitals, in second variation, and positive where parallel to the atom's spin.", "The anisotropy field 2|K|/M would be 0.100 T and the hardness 0.22, but no field, magnetic hardness or energy product is given as a value, since K's sign isn't settled.", "The dipolar part is summed over the spin density of the run without spin–orbit coupling. It leaves out each atom's field on itself, taking an atom to be all the points that lie nearest to it. With touching spheres as the atoms, it would be −0.035 meV per magnetic atom, in place of −0.036.", "In its projected form, r²SCAN sees the spin density only along the direction that is being tested, so a tilt of the spins away from that direction has no exchange field.", "The finest k-mesh has 480 points, with a smearing of 0.05 eV. The directions are compared by their free energies at that smearing. The PAW data and the cutoff, of 561 eV, are the defaults of the DFT code."]}, "run_times": {"this_property": ["r²SCAN single point (7 atoms, 60 k-points, spin-polarised): 9 s on 8 vCPUs (Intel Xeon).", "NumPy and SciPy, dipolar sum over the spin density: 3 s on 8 vCPUs (Intel Xeon).", "r²SCAN single point with force-theorem magnetic anisotropy, continued from the converged state, 2 runs (7 atoms, 60 k-points, spin-polarised): 20 s and 57 s (480-point k-mesh for the non-self-consistent bands) on 8 vCPUs (Intel Xeon).", "r²SCAN+SOC single point, 4 runs (7 atoms, 480 k-points, non-collinear): 93 to 98 s each on 8 vCPUs (Intel Xeon), summing to 6.4 min.", "Together these used 63 vCPU-minutes."]}}